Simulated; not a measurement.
{"formula": "K3OsBr2F6", "space_group": "C2/m", "property": "electric field gradients and quadrupole couplings", "method": {"name": "r²SCAN", "program": "dft", "known_error": "These runs use the DFT code's usual PAW data, as the ground state did."}, "notes": ["The gradients are for atoms at rest. Vzz is the tensor's principal value of largest size. A coupling is the size of eQVzz/h, for the isotope's tabulated quadrupole moment Q (Stone, IAEA, INDC(NDS)-0833, 2021). A site's number counts its element's sites in the structure's order.", "Spin–orbit coupling is left out, which can move the gradients at and beside Os. In our tests it moved some heavy elements' by next to nothing, and Bi's in Bi₂Se₃ by over half.", "We haven't compared a gradient at Os with measurement, so the known error doesn't cover it.", "The gradients are those of the magnetic state, whose order, uneven filling of the orbitals or slight distortion can give a site a gradient or an asymmetry that the structure's symmetry forbids. Where it makes a site's atoms differ, the largest is given. An NQR line leaves out the hyperfine field of that order, which would split it.", "The gradient at Os depends on how its open d shell is filled, which spin–orbit coupling, left out here, can change. In our tests on four salts of Fe with nearly degenerate d orbitals, the splittings were mostly 1.6 to 3 times too large.", "The remaining notes are on the crystal's structure and ground state.", "With spin–orbit coupling a gap in r²SCAN is usually too narrow, so it needn't be nearer the real one than the gap without.", "The magnetic orders were compared without spin–orbit coupling, which is strong on Os, and can change which is lowest.", "r²SCAN can choose the wrong magnetic order, or give one to a crystal that really has none."], "caution": "Some of these results are doubtful; see the notes after them.", "values": {"sites": {"K1": {"Vzz_1e21_V_per_m2": 3.32, "asymmetry": 0.68, "isotope": "39K", "quadrupole_coupling_size_MHz": 4.85, "highest_NQR_line_MHz": 2.6}, "K2": {"Vzz_1e21_V_per_m2": -2.11, "asymmetry": 0.65, "isotope": "39K", "quadrupole_coupling_size_MHz": 3.07, "highest_NQR_line_MHz": 1.64}, "Os": {"Vzz_1e21_V_per_m2": -6.34, "asymmetry": 0.95, "Vzz_axis": "along b", "isotope": "189Os", "quadrupole_coupling_size_MHz": 132, "highest_NQR_line_MHz": 75.2}, "Br": {"Vzz_1e21_V_per_m2": 5.79, "asymmetry": 0.33, "isotope": "79Br", "quadrupole_coupling_size_MHz": 43.2, "highest_NQR_line_MHz": 22.0}, "F1": {"Vzz_1e21_V_per_m2": 14.0, "asymmetry": 0.04}, "F2": {"Vzz_1e21_V_per_m2": 13.8, "asymmetry": 0.04}}}, "structure": {"cell": {"a": 15.788, "b": 7.657, "c": 4.977, "beta": 93.73}, "sites": [["K", "2a", 0, 0, 0], ["K", "4f", 0.25, 0.25, 0.5], ["Os", "2d", 0, 0.5, 0.5], ["Br", "4i", 0.1973, 0, 0.9955], ["F", "4i", 0.3857, 0, 0.5983], ["F", "8j", 0.0296, 0.3204, 0.7482]], "relaxed_in": "r²SCAN", "starting_structure": "a calculated one from the Alexandria database"}, "ground_state": {"method": "r²SCAN", "program": "dft", "energy_above_hull_meV_per_atom": 63, "magnetic_order": "antiferromagnetic"}, "notes_on_the_results": {"notes": ["By Löwdin's projections in the DFT code, Os's d orbitals hold 5.34 electrons, and dxy + dx²−y² − (dxz + dyz)/2 − dz² is +0.02, with z along the axis of Vzz. These counts move charge from anions to cations, so they compare only between sites with like neighbours, and to about 0.03 electron. A positive imbalance makes Vzz more positive, but uneven p orbitals, which aren't counted, often outweigh it.", "Where the asymmetry is near 1, Vzz's sign and axis say little.", "The remaining notes are on the crystal's structure and ground state.", "Without a U, the gap in r²SCAN of a compound with moments on an open d shell can be several times too narrow."]}, "run_times": {"this_property": ["r²SCAN single point with electric field gradients (24 atoms, 72 k-points, spin-polarised): 56 s on 16 vCPUs (Intel Xeon).", "r²SCAN single point (24 atoms, 72 k-points, spin-polarised): 69 s on 16 vCPUs (Intel Xeon).", "Together these used 33 vCPU-minutes."]}}